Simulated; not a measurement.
{"formula": "Ba2Yb(BO3)2Cl", "space_group": "P2_1/m", "property": "magnetic ordering temperature, exchange couplings and magnons", "method": {"name": "r²SCAN fit to collinear orders' energies, with a classical Monte Carlo", "program": "The DFT code and UppASD 6.0.2", "known_error": "Our tests had too few crystals with such spins to give its error."}, "notes": ["These values belong to the calculated collinear order, which may well not be the real one, and another order would have others.", "The couplings are from the energies of collinear orders, with the relaxed crystal held. 14 runs were made, in cells of up to 48 atoms. The k-meshes have 30 to 60 points.", "The Curie–Weiss temperature is much rougher than an ordering temperature, and can have the wrong sign where couplings compete.", "With the same couplings, quantum spins S would have mean-field and Curie–Weiss temperatures (S + 1)/S times as large as these classical ones.", "The remaining notes are on the crystal's structure and ground state.", "r²SCAN binds trivalent Yb too weakly, by about 0.6 eV for each Yb atom beyond its usual error, and divalent YbCl₂ by 0.4, in our tests against measurement. It also puts Yb's filled 4f levels too high, which narrows the gap of a compound of divalent Yb or closes it.", "Beside the open 4f shell of trivalent Ce, Eu or Yb, the gap in r²SCAN usually opens at the 4f levels, and was 4 to 8 times too narrow in our tests on five oxides.", "With spin–orbit coupling a gap in r²SCAN is usually too narrow, so it needn't be nearer the real one than the gap without.", "r²SCAN can choose the wrong magnetic order, or give one to a crystal that really has none."], "caution": "Some of these results are doubtful; see the notes after them.", "structure": {"cell": {"a": 6.399, "b": 5.275, "c": 11.246, "beta": 96.25}, "sites": [["Ba", "2e", 0.0915, 0.25, 0.2042], ["Ba", "2e", 0.3441, 0.25, 0.5767], ["Yb", "2e", 0.3477, 0.25, 0.9145], ["B", "2e", 0.6231, 0.25, 0.2715], ["B", "2e", 0.7885, 0.25, 0.9287], ["O", "2e", 0.4769, 0.25, 0.3522], ["O", "2e", 0.9938, 0.25, 0.91], ["O", "4f", 0.2917, 0.5263, 0.7657], ["O", "4f", 0.3276, 0.5297, 0.0653], ["Cl", "2e", 0.8517, 0.25, 0.5873]], "relaxed_in": "r²SCAN", "starting_structure": "a measured one from the Crystallography Open Database"}, "values": {"curie_temperature_K": null}, "ground_state": {"method": "r²SCAN", "program": "dft", "energy_above_hull_meV_per_atom": 0, "magnetic_order": "ferromagnetic", "kind_of_order_is_decided_in_this_method": false}, "notes_on_the_results": {"notes": ["Because of the f moments of Yb, none of the figures below is given as a value.", "They are fitted to E = −Σ J e·e over pairs of unit vectors, so a positive J favours parallel spins. There are 5 couplings, out to 10.1 Å, which take in those of longer bonds. Of the couplings, 1 is too small to tell from none, and taken as none. The fit misses the energies by 0.00 meV per spin, where those energies span 0.82 meV per spin. The spins are Yb 1.0 μB, by the orders' net moments. Spin–orbit coupling is left out, and the functional describes the f moments of Yb badly, so what follows may be far from the truth. One of the orders lies 0.76 meV per spin below the calculated order.", "The chief couplings in meV, each with the first atom's number of such neighbours: Yb–Yb +0.05 (2 at 3.69 Å), −0.29 (2 at 5.27 Å), −0.02 (2 at 5.68 Å), −0.11 (2 at 6.40 Å).", "All of one atom's couplings add up to: Yb −0.74 meV.", "Cooled in UppASD, the model ends in a spiral or canted state, 0.77 meV per spin below this order. In that state the Yb–Yb pairs at 5.27 Å that are parallel in this order have a mean cosine of −0.99, and the Yb–Yb pairs at 6.40 Å that are parallel in this order have a mean cosine of −1.00.", "In a classical Monte Carlo (UppASD) the cooled state orders at 1.1 K, against 3.1 K in mean field. That state isn't the collinear order that was calculated. In one direction its order has next to no stiffness, since its layers or chains are hardly coupled or since couplings cancel, and a lone layer or chain of such spins never quite orders. So the Monte Carlo's figure is only an estimate: the temperature at which the order spreads across the finite sample that was simulated, or across one of its layers. Whether and where the real crystal orders would depend on its anisotropy and on quantum fluctuations, which are left out. The Curie–Weiss temperature is −2.8 K.", "The remaining notes are on the crystal's structure and ground state.", "The magnetic order is undecided, since the lowest states are too close to rank with confidence.", "The gap depends on the order: in r²SCAN and on the same k-points, another state, with opposed spins and no net moment, has a gap that is 0.15 eV wider."]}, "run_times": {"this_property": ["r²SCAN single point, 14 runs (spin-polarised): from 46 s (24 atoms, 60 k-points) to 4.0 min (48 atoms, 30 k-points) on 16 vCPUs (AMD EPYC), summing to 29 min.", "UppASD, classical Heisenberg Monte Carlo temperature scan with the model's ground state (2 spins and 8 couplings per cell, supercells of some thousands of spins): 54 s on 16 vCPUs (AMD EPYC).", "Together these used 8.0 vCPU-hours."]}}